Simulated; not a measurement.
{"formula": "W3MoTe8", "space_group": "P-6m2", "property": "large polarons", "method": {"name": "r²SCAN+rVV10, by Fröhlich's model and Feynman's solution of it, from the band masses, the Born charges and the vibrations at Γ, with the response to a field in r²SCAN", "program": "dft", "known_error": "In our tests on six simple semiconductors and halides, the electrons' coupling lay within 20% of the value that follows from measurements in five (listed by Devreese, arXiv:cond-mat/0004497) and was half of it in CuCl (whose measured phonon we took from memory), and holes, edges of d or f bands and compounds of Pb, Bi or Po weren't tested."}, "notes": ["Spin–orbit coupling is left out. Where an edge is made of the levels of W or Te, other than s levels, it can change that carrier's mass severalfold, and the other values change with the mass.", "Masses are in electron masses, at the polar phonons' energy from each band edge, and α is the Fröhlich coupling. The model leaves out short-range forces, which can trap a carrier whatever its α.", "Here k is in the reciprocal vectors of the cell that is given.", "The remaining notes are on the crystal's structure and ground state.", "Without spin–orbit coupling, a narrow gap in r²SCAN+rVV10 of a compound of Sb, Te, Hg or Tl can be too wide as well as too narrow.", "With spin–orbit coupling a gap in r²SCAN+rVV10 is usually too narrow, so it needn't be nearer the real one than the gap without."], "caution": "Some of these results are doubtful; see the notes after them.", "structure": {"cell": {"a": 3.54, "c": 28.406}, "sites": [["W", "1a", 0, 0, 0], ["W", "2h", "1/3", "2/3", 0.2501], ["Mo", "1b", 0, 0, 0.5], ["Te", "2g", 0, 0, 0.1868], ["Te", "2g", 0, 0, 0.3134], ["Te", "2h", "1/3", "2/3", 0.0633], ["Te", "2h", "1/3", "2/3", 0.4368]], "relaxed_in": "r²SCAN+rVV10", "starting_structure": "a calculated one from the Alexandria database"}, "values": {"electron_frohlich_coupling": null, "electron_polaron_binding_meV": null, "electron_polaron_mass_m_e": null, "hole_frohlich_coupling": null, "hole_polaron_binding_meV": null, "hole_polaron_mass_m_e": null, "mean_longitudinal_polar_phonon_meV": 28}, "ground_state": {"method": "r²SCAN+rVV10", "program": "dft", "energy_above_hull_meV_per_atom": 23, "magnetic_order": "none"}, "notes_on_the_results": {"notes": ["ε∞ is 14.69 and ε₀ is 15.5, and 1/ε∞ − 1/ε₀, as a mean over directions, is 0.00333. The longitudinal polar modes that screen most lie between 25 and 30 meV.", "Electrons, at a point near k = (0.2, 0.2, 0): the conductivity mass is 0.51, and α uses ⟨√m⟩² = 0.52. Summed over the polar modes, α is 0.05, and with a mean phonon of 28 meV the length √(ħ/2mω) is 16.3 Å. The polaron is bound by 1.5 meV, and its mass is 0.51. None of these numbers for the electrons counts as a value, since in r²SCAN+rVV10 another valley at a point near k = (0.33, 0.33, 0.06), or a flat stretch of the band, lies within 0.05 eV of their edge, and the model leaves that out.", "Holes, at K: the conductivity mass is 0.048, and α uses ⟨√m⟩² = 0.62. Summed over the polar modes, α is 0.06, and with a mean phonon of 28 meV the length √(ħ/2mω) is 14.8 Å. The polaron is bound by 1.6 meV, and its mass is 0.048. With the band's anisotropy, the coupling is taken to add to the polaron's mass as α = 0.01 would in a round band. By direction and band, the masses run from about 0.40 to 12 or more, so one mass stands for them only roughly. None of these numbers for the holes counts as a value, since in some directions their band turns back short of the energy at which its mass is fitted, which can make the conductivity mass several times too light, and since in r²SCAN+rVV10 another valley at Γ, or a flat stretch of the band, lies within 0.05 eV of their edge, and the model leaves that out.", "The lowest vibration at Γ, at 15 cm⁻¹, is too near zero to tell whether the crystal would distort.", "With so narrow a calculated gap, ε∞ and a light band's mass can be far off, and the polarons' values with them."]}, "run_times": {"this_property": ["r²SCAN+rVV10 finite-difference Γ-point phonons with their ground state (12 atoms, 162 k-points): 2.6 min on 16 vCPUs (AMD EPYC).", "r²SCAN DFPT permittivity and Born charges with their ground state (12 atoms, 162 k-points, further k-points of its own for the field's response): 64 s on 16 vCPUs (AMD EPYC).", "r²SCAN+rVV10 single point with band energies, 2 runs (12 atoms, 162 k-points): 18 s (bands at 57 k-points) and 24 s (bands at 99 k-points) on 16 vCPUs (AMD EPYC).", "r²SCAN+rVV10 single point with band energies, 5 runs (12 atoms, 162 k-points): from 19 s (bands at 1 k-point) to 23 s (bands at 3 k-points) on 4 vCPUs (AMD EPYC), summing to 1.8 min.", "Together these used 77 vCPU-minutes."]}}